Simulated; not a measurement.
{"formula": "MnPd2Cu5", "space_group": "Pbam", "property": "electric field gradients and quadrupole couplings", "method": {"name": "r²SCAN", "program": "our DFT code", "known_error": "In our tests on 74 crystals, none a known magnet or with a U, 83 quadrupole couplings lay typically 10% from the measured ones, but small ones can be far off, and in four salts with nearly degenerate d orbitals Fe's Mössbauer splittings were mostly 1.6 to 3 times too large."}, "notes": ["The gradients are for atoms at rest. Vzz is the tensor's principal value of largest size. A coupling is the size of eQVzz/h, for the isotope's tabulated quadrupole moment Q (Stone, IAEA, INDC(NDS)-0833, 2021). A site's number counts its element's sites in the structure's order.", "The gradient at Pd is what is left of large parts that cancel. In our repeats of gradients over 0.3 × 10²¹ V/m² that passed our other checks, our DFT code's and VASP's sizes differed by over a quarter at 3 of 36 sites of Pd and 12 of 55 of Pt.", "The gradients are those of the magnetic state, whose order, uneven filling of the orbitals or slight distortion can give a site a gradient or an asymmetry that the structure's symmetry forbids. Where it makes a site's atoms differ, the largest is given. An NQR line leaves out the hyperfine field of that order, which would split it.", "The remaining notes are on the crystal's structure and ground state.", "r²SCAN can give a metal moments that are too large, or that the real one lacks, and can choose the wrong order."], "caution": "Some of these results are doubtful; see the notes after them.", "values": {"sites": {"Mn": {"Vzz_1e21_V_per_m2": 3.17, "asymmetry": 0.01, "isotope": "55Mn", "quadrupole_coupling_size_MHz": 25.3, "highest_NQR_line_MHz": 7.59}, "Pd": {"Vzz_1e21_V_per_m2": -1.34, "asymmetry": 0.04, "isotope": "105Pd", "quadrupole_coupling_size_MHz": 21.3, "highest_NQR_line_MHz": 6.39}, "Cu1": {"Vzz_1e21_V_per_m2": 3.57, "asymmetry": 0.1, "Vzz_axis": "at 61° to its shortest bond (to Cu)", "isotope": "63Cu", "quadrupole_coupling_size_MHz": 19.0, "highest_NQR_line_MHz": 9.52}, "Cu2": {"Vzz_1e21_V_per_m2": 2.91, "asymmetry": 0.06, "Vzz_axis": "at 46° to its shortest bond (to Cu)", "isotope": "63Cu", "quadrupole_coupling_size_MHz": 15.5, "highest_NQR_line_MHz": 7.73}, "Cu3": {"Vzz_1e21_V_per_m2": 3.01, "asymmetry": 0.26, "Vzz_axis": "along c", "isotope": "63Cu", "quadrupole_coupling_size_MHz": 16.0, "highest_NQR_line_MHz": 8.1}}}, "structure": {"cell": {"a": 5.261, "b": 10.508, "c": 3.703}, "sites": [["Mn", "2a", 0, 0, 0], ["Pd", "4h", 0.2482, 0.375, 0.5], ["Cu", "2c", 0, 0.5, 0], ["Cu", "4g", 0.0016, 0.7485, 0], ["Cu", "4h", 0.2455, 0.6281, 0.5]], "relaxed_in": "r²SCAN", "starting_structure": "a calculated one from the Alexandria database"}, "ground_state": {"method": "r²SCAN", "program": "our DFT code", "energy_above_hull_meV_per_atom": 21, "magnetic_order": "antiferromagnetic"}, "notes_on_the_results": {"notes": ["By Löwdin's projections, Cu1's d orbitals hold 9.79 electrons, and dxy + dx²−y² − (dxz + dyz)/2 − dz² is +0.01, with z along the axis of Vzz; Cu2's d orbitals hold 9.80 electrons, and dxy + dx²−y² − (dxz + dyz)/2 − dz² is 0.00, with z along the axis of Vzz; Cu3's d orbitals hold 9.78 electrons, and dxy + dx²−y² − (dxz + dyz)/2 − dz² is 0.00, with z along the axis of Vzz. These counts move charge from anions to cations, so they compare only between sites with like neighbours, and to about 0.03 electron. A positive imbalance makes Vzz more positive, but uneven p orbitals, which aren't counted, often outweigh it.", "At Mn and Pd, a coarser mesh of k-points may change the gradient by up to a quarter, or by 0.04 × 10²¹ V/m² where it is small."]}, "run_times": {"this_property": ["Our DFT code, r²SCAN single point with electric field gradients, 2 runs (16 atoms, spin-polarised): 67 s (420 k-points) and 2.7 min (900 k-points) on 16 vCPUs (AMD EPYC).", "Our DFT code, r²SCAN single point (16 atoms, 420 k-points, spin-polarised): 99 s on 16 vCPUs (AMD EPYC).", "Together these used 87 vCPU-minutes."]}}